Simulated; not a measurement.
{"formula": "Mg3V4(PO4)6", "space_group": "P-1", "property": "band gap", "method": {"name": "HSE06, without phonons or spin–orbit coupling", "program": "dft", "known_error": "In our tests on seven magnetic oxides of Ti or V, HSE06's gap was 0.9 to 2.2 eV wider than the measured one."}, "notes": ["Whether the gap is direct is judged in the zone of the magnetic cell, which is twice as large as the crystal's primitive cell and folds its bands.", "Excitations within a partly filled d shell can absorb light far below this gap.", "The remaining notes are on the crystal's structure and ground state.", "r²SCAN+U can choose the wrong magnetic order, or give one to a crystal that really has none."], "values": {"band_gap_eV": 3.28, "gap_type": "direct", "least_direct_gap_eV": 3.28, "sizes_of_the_largest_moments_within_atomic_spheres_μB": {"V": 1.51}}, "structure": {"cell": {"a": 6.347, "b": 7.905, "c": 9.33, "alpha": 105.43, "beta": 108.62, "gamma": 101.25}, "sites": [["Mg", "1a", 0, 0, 0], ["Mg", "2i", 0.2797, 0.8109, 0.2894], ["V", "2i", 0.0467, 0.7152, 0.5223], ["V", "2i", 0.3894, 0.4632, 0.1156], ["P", "2i", 0.0869, 0.5903, 0.8335], ["P", "2i", 0.2274, 0.1442, 0.7694], ["P", "2i", 0.3932, 0.2303, 0.3666], ["O", "2i", 0.0144, 0.1811, 0.66], ["O", "2i", 0.0623, 0.541, 0.654], ["O", "2i", 0.1036, 0.7849, 0.9139], ["O", "2i", 0.1238, 0.5427, 0.1636], ["O", "2i", 0.2131, 0.9441, 0.7078], ["O", "2i", 0.2286, 0.1998, 0.9427], ["O", "2i", 0.2438, 0.2797, 0.4609], ["O", "2i", 0.2683, 0.0377, 0.235], ["O", "2i", 0.3079, 0.5401, 0.9191], ["O", "2i", 0.3743, 0.7685, 0.5072], ["O", "2i", 0.4509, 0.3671, 0.2858], ["O", "2i", 0.4571, 0.2622, 0.771]], "relaxed_in": "r²SCAN+U (U = 1 eV on V)", "starting_structure": "a calculated one from the Materials Project"}, "ground_state": {"method": "r²SCAN+U", "program": "dft", "energy_above_hull_meV_per_atom": 0, "band_gap_eV": 1.69, "magnetic_order": "antiferromagnetic"}, "run_times": {"this_property": ["HSE06 single point with band energies (74 atoms, 6 k-points, bands at 7 k-points, spin-polarised): 2.9 min on 32 vCPUs (AMD EPYC)."]}}